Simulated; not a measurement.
{"formula": "La2Ni4AlSi", "space_group": "P-3m1", "property": "Bader charges", "method": {"name": "r²SCAN, with Bader's analysis of the density", "program": "our DFT code", "known_error": "In our tests on over 100 crystals, our DFT code's and VASP's mean charges of an element differed by 0.01 e in the median, and by about 0.3 e at most, in perchlorates, where our DFT code's match a calculation with all the electrons."}, "notes": ["Sites are numbered by element in the order of the structure's list, and are given only where an element's atoms differ by 0.05 e or more.", "A Bader charge is not an oxidation state: in a salt it's usually smaller, and in an alloy it also counts how the atoms share the space.", "Our own script averages the atoms' charges, and gives any maximum of the density on a bond between two like atoms of a non-metal or metalloid to those atoms.", "Electrons between the atoms, as in an electride, count as an atom's unless the density has a maximum there."], "structure": {"cell": {"a": 4.091, "c": 9.921}, "sites": [["La", "2d", "1/3", "2/3", 0.2513], ["Ni", "2d", "1/3", "2/3", 0.5402], ["Ni", "2d", "1/3", "2/3", 0.9537], ["Al", "1a", 0, 0, 0], ["Si", "1b", 0, 0, 0.5]], "relaxed_in": "r²SCAN", "starting_structure": "a calculated one from the Open Quantum Materials Database"}, "values": {"mean_charges_e": {"La": 1.43, "Ni": -1.01, "Al": 1.48, "Si": -0.3}, "charges_of_unlike_sites_e": {"Ni1": -0.56, "Ni2": -1.46}, "mean_basin_volumes_Å3": {"La": 22.8, "Ni": 17.5, "Al": 9.7, "Si": 18.3}}, "ground_state": {"method": "r²SCAN", "program": "our DFT code", "energy_above_hull_meV_per_atom": 25, "magnetic_order": "none"}, "run_times": {"this_property": ["Our DFT code, r²SCAN single point with Bader charges (8 atoms, 576 k-points): 24 s on 4 vCPUs (AMD EPYC)."]}}